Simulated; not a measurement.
{"formula": "Ca5Al9", "space_group": "R-3m", "property": "electric field gradients and quadrupole couplings", "method": {"name": "r²SCAN", "program": "dft", "known_error": "In our tests on 74 crystals, 83 quadrupole couplings of various elements lay typically 10% from the measured ones, and within 25% four times in five, though small ones can be far off."}, "notes": ["The gradients are for atoms at rest. Vzz is the tensor's principal value of largest size. A coupling is the size of eQVzz/h, for the isotope's tabulated quadrupole moment Q (Stone, IAEA, INDC(NDS)-0833, 2021). A site's number counts its element's sites in the structure's order."], "caution": "Some of these results are doubtful; see the notes after them.", "structure": {"cell": {"a": 5.631, "c": 34.425}, "sites": [["Ca", "3a", 0, 0, 0], ["Ca", "6c", 0, 0, 0.1835], ["Ca", "6c", 0, 0, 0.2829], ["Al", "3b", 0, 0, 0.5], ["Al", "6c", 0, 0, 0.3723], ["Al", "18h", 0.1632, 0.8368, 0.1004]], "relaxed_in": "r²SCAN", "starting_structure": "a calculated one, made by putting other elements into a structure from the Materials Project or the Crystallography Open Database and relaxing it with the learned potential PET-OMat"}, "values": {"sites": {"Ca1": {"Vzz_1e21_V_per_m2": 0.57, "asymmetry": 0.0, "isotope": "43Ca", "quadrupole_coupling_size_MHz": 0.559, "highest_NQR_line_MHz": 0.12}, "Ca2": {"Vzz_1e21_V_per_m2": 0.38, "asymmetry": 0.0, "isotope": "43Ca", "quadrupole_coupling_size_MHz": 0.378, "highest_NQR_line_MHz": 0.081}, "Ca3": {"Vzz_1e21_V_per_m2": 0.18, "asymmetry": 0.0, "isotope": "43Ca", "quadrupole_coupling_size_MHz": 0.18, "highest_NQR_line_MHz": 0.039}, "Al1": {"Vzz_1e21_V_per_m2": 0.18, "asymmetry": 0.0, "Vzz_axis": "along c", "isotope": "27Al", "quadrupole_coupling_size_MHz": 0.645, "highest_NQR_line_MHz": 0.194}, "Al2": {"Vzz_1e21_V_per_m2": -0.33, "asymmetry": 0.0, "Vzz_axis": "along c", "isotope": "27Al", "quadrupole_coupling_size_MHz": 1.17, "highest_NQR_line_MHz": 0.35}, "Al3": {"Vzz_1e21_V_per_m2": 1.12, "asymmetry": 0.19, "Vzz_axis": "at 81° to its shortest bond (to Al)", "isotope": "27Al", "quadrupole_coupling_size_MHz": 3.99, "highest_NQR_line_MHz": 1.19}}}, "ground_state": {"method": "r²SCAN", "program": "dft", "energy_above_hull_meV_per_atom": 11, "magnetic_order": "none"}, "notes_on_the_results": {"notes": ["At Al1, a coarser mesh of k-points changes the gradient by 8%.", "By Löwdin's projections, Al1's p orbital along the axis of Vzz holds 0.70 electrons, and the two across it 0.83 each on average; Al2's p orbital along the axis of Vzz holds 0.81 electrons, and the two across it 0.83 each on average; Al3's p orbital along the axis of Vzz holds 0.69 electrons, and the two across it 0.82 each on average. These counts move charge from anions to cations, so they compare only between sites with like neighbours, and to about 0.03 electron. In our tests an imbalance of under 0.2 electron followed the gradient poorly.", "At Ca1, Ca2 and Ca3, a coarser mesh of k-points may change the gradient by up to a quarter, or by 0.04 × 10²¹ V/m² where it is small."]}, "run_times": {"this_property": ["r²SCAN single point with electric field gradients, 2 runs (14 atoms): 6 s (338 k-points) and 8 s (722 k-points) on 16 vCPUs (AMD EPYC).", "r²SCAN single point (14 atoms, 338 k-points): 7 s on 16 vCPUs (AMD EPYC).", "Together these used 5.6 vCPU-minutes."]}}